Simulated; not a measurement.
{"formula": "SrCu4SbP2", "space_group": "P4/mmm", "property": "optical response and colour of a metal", "method": {"name": "r²SCAN", "program": "dft", "known_error": "In our tests on 21 metals, its reflectance near 633 nm missed the measured one by 4 percentage points in the median, but by 19 to 28 in copper, TiN and AuAl₂, and in an earlier test by 38 in VN."}, "notes": ["The spectrum is that of independent particles, without local fields or spin–orbit coupling. The free electrons' damping isn't calculated, but taken as 0.1 eV. The transitions between bands are smeared by 0.1 eV, and their lifetimes, which would smooth peaks and dips, are left out.", "A reflectance is a flat surface's at normal incidence, and the colour is that of its mirror reflection in daylight. They and ε are means over polarisations. The film is free-standing and has that mean ε, and the sunlight is AM1.5G. The sphere is far smaller than the wavelength, and a value for a range is a mean over photon energy. The dip is the lowest clear local minimum from 390 to 750 nm, and its place is only rough.", "r²SCAN puts the filled d bands of Cu too high, so any transitions from them begin too low, in a true metal by some tenths of an eV.", "The lowest plasmon is taken as the first energy at which ε₁ rises through zero with an ε₂ under 2, or under 5 if that zero is sharp. The strongest peak of energy loss can lie far higher. Over 8 eV ε₁ often grazes zero, so the plasmon can be many eV wide, and another zero could have counted. Its energy hasn't been tested against measurement."], "values": {"unscreened_plasma_energy_of_free_electrons_eV": 4.47, "least_unscreened_plasma_energy_over_polarisations_eV": 3.76, "polarisation_of_plasmon_and_onset": "across c", "lowest_plasmon_eV": 15.11, "interband_onset_eV": null, "reflectance_percent": {"450 nm": 34, "550 nm": 33, "633 nm": 40, "650 nm": 40}, "permittivity_at_633_nm": {"ε1": -1.4, "ε2": 7.6}, "dip_in_reflectance": {"wavelength_nm": 420, "reflectance_percent": 31}, "interband_ε2": {"0.5 eV": 44, "0.75 eV": 46, "1 eV": 22, "1.25 eV": 18, "1.5 eV": 10, "2 eV": 7.4, "3 eV": 6.2, "5 eV": 8.5}, "plasmonic_quality_−ε1/ε2_at_633_nm": 0.19, "colour_CIELAB": {"L*": 66, "a*": 7, "b*": 2, "C*": 7}, "sunlight_absorbed_by_an_opaque_piece_percent": 47, "daylight_through_a_10_nm_film_percent": 53, "width_of_hyperbolic_range_eV": 0.0, "absorption_of_a_small_sphere_in_water_um2_per_um3": {"400 to 700 nm": 20, "700 to 1350 nm": 11}, "mean_interband_ε2_from_800_to_2500_nm": 28}, "structure": {"cell": {"a": 3.951, "c": 9.122}, "sites": [["Sr", "1a", 0, 0, 0], ["Cu", "4i", 0, 0.5, 0.3014], ["Sb", "1b", 0, 0, 0.5], ["P", "2h", 0.5, 0.5, 0.1751]], "relaxed_in": "r²SCAN", "starting_structure": "a calculated one from the Alexandria database"}, "ground_state": {"method": "r²SCAN", "program": "dft", "energy_above_hull_meV_per_atom": 33, "magnetic_order": "none"}, "notes_on_the_results": {"notes": ["The free electrons' plasma energy is 4.47 eV (4.8 across c and 3.8 along c). The plasmon is given for light polarised across c, where the crystal conducts best. That polarisation's ε₁ first rises through zero at 1.82 eV, but with an ε₂ of 5.4 that is too damped to count as a plasmon. The lowest zero that is sharp, or has little loss, is the plasmon at 15.11 eV.", "Up to 8 eV, the mean ε₂ of the transitions between bands has local peaks of 52 at 0.6 eV and 12 at 3.8 eV. For light polarised across c, the ε₂ of the transitions between bands is already over 1 at 0.3 eV, the lowest energy that is looked at, so no onset is given. A clear window, in which it stays under 1 just above the plasmon, is looked for only where the plasmon lies under 5 eV.", "At 633 nm, by axis, ε is 1.9 + 5.8i across c and −8.2 + 11i along c. Depending on the polarisation, it reflects 28% across c and 63% along c, a contrast of 35 points.", "Between 0.5 and 5 eV, a small sphere of it in water absorbs with its most prominent peak at 1.76 eV, where its cross-section for each volume is 22 μm² per μm³ and ε is −1.0 + 5.7i for the polarisation that absorbs most. By 5 eV that cross-section has risen further, to 63. The sphere's plasmon needs ε₁ near −3.5 and a small ε₂.", "From 1.83 eV to 2.98 eV, ε₁ is negative for one polarisation and positive for another, and that is the widest of several such stretches. But to count as hyperbolic it has to be larger in size than ε₂ in both, and no such range is 0.05 eV wide. Within that stretch it comes nearest at 2.22 eV, where ε is 3.2 + 5.1i across c and −4.5 + 7.3i along c."]}, "run_times": {"this_property": ["r²SCAN single point with independent-particle optics (8 atoms, 432 k-points, 105 bands, k·p interpolation between the k-points): 69 s on 4 vCPUs (AMD EPYC)."]}}